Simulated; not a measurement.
{"formula": "CaCu3Ru4O12", "space_group": "Im-3", "property": "vacancy", "of": {"defect": "Ru vacancy", "charge": 0}, "method": {"name": "r²SCAN supercell, relaxed in a fixed cell", "program": "dft", "known_error": "In 25 pure metals the vacancy's energy was 0.3 eV from the measured one on average and up to 1.1 eV off; no alloy or metallic compound was checked, and of magnetic compounds only two oxides, whose O vacancies were 0.3 and 0.9 eV too high."}, "notes": ["It is in a ferrimagnetic supercell of 80 atoms that repeats every 10.5 Å.", "In the compound the chemical potential of Ru is at most its element's, and wherever it is lower, the vacancy costs less by as much.", "The remaining notes are on the crystal's structure and ground state.", "r²SCAN binds monovalent Cu in oxides too weakly against divalent Cu and the metal, by about 0.1 eV for each Cu atom in our test against measurement. So it makes Cu₂O unstable against CuO and Cu, though the real one is stable.", "Without a U, r²SCAN can turn an insulating oxide or halide with moments into a metal.", "r²SCAN can give a metal moments that are too large, or that the real one lacks, and can choose the wrong order."], "caution": "The crystal's structure or ground state is in some doubt; see the notes after the results.", "values": {"formation_energy_with_its_atom_put_in_its_element_eV": 2.32, "the_same_with_no_atom_moved_eV": 4.3, "element_as": "hcp Ru (space group P6_3/mmc)", "change_of_net_moment_muB": 2.0}, "structure": {"cell": {"a": 7.411}, "sites": [["Ca", "2a", 0, 0, 0], ["Cu", "6b", 0, 0.5, 0.5], ["Ru", "8c", 0.25, 0.25, 0.25], ["O", "24g", 0, 0.1724, 0.3082]], "relaxed_in": "r²SCAN", "starting_structure": "a measured one from the Crystallography Open Database"}, "ground_state": {"method": "r²SCAN", "program": "dft", "energy_above_hull_meV_per_atom": 5, "magnetic_order": "ferrimagnetic"}, "notes_on_the_results": {"notes": ["Relaxing moves the nearest atoms: 6 O by 0.12 Å outwards.", "A learned potential (PET-OMat) gave DFT its first guess, and found no other low minimum by pushing the atoms around this vacancy. From the undistorted crystal, DFT reached the same energy.", "The remaining notes are on the crystal's structure and ground state.", "The ground state leaves out spin–orbit coupling, which is strong on Ru, and can change or remove the moments, and with them the order and any gap."]}, "run_times": {"this_property": ["The learned potential PET-OMat, relaxations of a supercell with a vacancy (79 atoms, 1 defect position): 45 s on 16 vCPUs (AMD EPYC).", "r²SCAN relaxation in a fixed cell, 3 runs (3×3×3 k-mesh, spin-polarised): from 47 s (79 atoms, 5 steps) to 61 s (79 atoms, 6 steps) on 16 vCPUs (AMD EPYC), summing to 2.7 min.", "r²SCAN single point, 2 runs (20 atoms, spin-polarised): 8 s (108 k-points) and 51 s (864 k-points) on 4 vCPUs.", "r²SCAN single point, 2 runs (79 atoms, spin-polarised): 53 s (3×3×3 k-mesh) and 3.7 min (6×6×6 k-mesh) on 16 vCPUs (AMD EPYC).", "Together these used 2.2 vCPU-hours.", "Its runs, timed or not, include those on the perfect crystal, but not any shared ones behind its element's energy."]}}